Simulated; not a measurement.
{"formula": "YPO4", "space_group": "P2_1/c", "property": "surface energy and band edges", "of": {"face": "(0 0 1)", "termination": "half a plane of O, with Y at 0.19 Å beneath it as cut"}, "method": {"name": "r²SCAN on a slab, with HSE06 for the band edges that are marked so", "program": "dft", "known_error": "In our tests on ten faces, ionisation energies were on average 0.4 eV off in HSE06 and 0.8 in r²SCAN, and up to 1.1 and 1.7 too low (MgO), and seven faces' affinities 0.3 and 0.4 eV off on average, and up to 0.9 and 1.2; the surface energy is untested."}, "notes": ["The band edges are the crystal's own, and leave out the face's states in the gap.", "The cut leaves half of one plane on each side, and a face that ends in a whole plane can have very different values.", "The cut breaks 18.8 Y–O (2.38 to 2.53 Å) and 4.7 P–O (1.53 Å) bonds per nm², for the two new faces together.", "The slab is bare and stoichiometric. A learned potential (PET-OMat) chose its cut and starting positions, from which r²SCAN relaxed it, with its middle held. A reconstruction may have been missed.", "The remaining notes are on the crystal's structure and ground state.", "The gap in r²SCAN is typically 20 to 30% too narrow, by our tests."], "caution": "Some of these results are doubtful; see the notes after them.", "values": {"surface_energy_J_per_m2": 0.84, "ionisation_energy_eV": 7.91, "electron_affinity_eV": 1.51, "ionisation_energy_hse06_eV": 8.76, "electron_affinity_hse06_eV": 1.14, "gap_at_face_eV": 5.62, "filled_surface_states_above_valence_top_eV": 0.61, "empty_surface_states_below_conduction_bottom_eV": 0.17, "tensile_surface_stress_averaged_over_directions_N_per_m": 1.1, "outer_atoms_move_out_from_slab_middle_A": {"O": 0.49}}, "structure": {"cell": {"a": 6.292, "b": 6.777, "c": 7.912, "beta": 126.18}, "sites": [["Y", "4e", 0.1887, 0.1522, 0.2816], ["P", "4e", 0.311, 0.6603, 0.1981], ["O", "4e", 0.1208, 0.6616, 0.6144], ["O", "4e", 0.1807, -0.0014, 0.7475], ["O", "4e", 0.3447, 0.5993, 0.028], ["O", "4e", 0.4054, 0.2085, 0.1178]], "relaxed_in": "r²SCAN", "starting_structure": "a calculated one from the Materials Cloud three-dimensional crystals database, as copied in the data set Massive Atomic Diversity", "slab": {"atoms": 72, "thickness_A": 19.2, "surface_cell": {"a": 6.29, "b": 6.78, "gamma": 90.0}}}, "ground_state": {"method": "r²SCAN", "program": "dft", "energy_above_hull_meV_per_atom": 38, "magnetic_order": "none"}, "notes_on_the_results": {"notes": ["Relaxing forms new P–O bonds of 1.58 Å in place of severed ones.", "It moves O atoms by up to 2.3 Å, so the values are of a face that has rearranged, and may no longer end as it was cut.", "The gap is wider than any in our tests, so the band edges may be off by more than in those.", "Another cut of this face gives 0.76 J/m².", "The remaining notes are on the crystal's structure and ground state.", "The crystal lies 38 meV per atom above another structure of this formula, a measured one (COD 1530427) in space group I4_1/amd."]}, "run_times": {"this_property": ["The learned potential PET-OMat, first guess at the structure, which DFT may not use (24 atoms): 17 s on 4 vCPUs (Intel Xeon).", "The learned potential PET-OMat, screening and relaxations of candidate slabs, 3 runs (at most 128 atoms): from 2.5 min (1 face) to 12 min (15 faces) on 16 vCPUs (Intel Xeon), summing to 17 min.", "r²SCAN relaxation in a fixed cell, 8 runs (cell with vacuum): from 21 s (72 atoms, 9 k-points, 5 steps) to 54 s (120 atoms, 6 k-points, 5 steps) on 16 vCPUs, summing to 4.9 min.", "r²SCAN single point, 9 runs (cell with vacuum): from 19 s (72 atoms, 4 k-points) to 59 s (120 atoms, 12 k-points) on 16 vCPUs (Intel Xeon), summing to 4.3 min.", "r²SCAN single point, 6 runs: from 15 s (24 atoms, 48 k-points) to 30 s (48 atoms, 4 k-points, cell with vacuum) on 4 vCPUs (Intel Xeon), summing to 2.2 min.", "r²SCAN single point with band energies, 4 runs (cell with vacuum): from 49 s (72 atoms, 16 k-points, bands at 20 k-points) to 2.7 min (120 atoms, 12 k-points, bands at 17 k-points) on 16 vCPUs (Intel Xeon), summing to 5.5 min.", "r²SCAN single point with band energies, 2 runs (24 atoms, bands at 1 k-point): 9 s (3×3×3 k-mesh) and 12 s (30 k-points) on 4 vCPUs (Intel Xeon).", "HSE06 single point with band energies (24 atoms, 3×3×3 k-mesh, bands at 3 k-points): 21 s on 16 vCPUs (Intel Xeon).", "HSE06 single point, 4 runs (4 k-points, cell with vacuum): from 39 s (48 atoms) to 80 s (72 atoms) on 16 vCPUs (Intel Xeon), summing to 3.6 min.", "Together these used 9.8 vCPU-hours.", "These runs were for 4 cuts of its faces together."]}}